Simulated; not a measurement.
{"series": "direct exchange between the top two layers, as the cover changes (dopant: Ge; crystal: Si; face: (001)-2×1; strain: strained by +3.0% in its plane)", "what_changes": "the cover", "about": "These values are gathered from the members' own records, and the series may have further members that aren't given here. A pair of members is compared in the methods that have both. The methods disagree on it if two put it in opposite orders, each by more than any stated margin, and it's otherwise too close to tell if one is within that margin. Signs are counted likewise. A percentage is null where the mean size is within the margin. Agreement between methods doesn't show that they're right.", "quantities": [{"quantity": "the barrier from the lowest earlier minimum on the surface to the saddle, in eV", "methods_and_checks": [{"for": ["Cl", "none"], "about": "Plane-wave PAW DFT on slabs in the DFT code, with no zero-point terms. A learned potential proposed the structures, r²SCAN+rVV10 converged them, and any other method is a single point on those. This sort of step hasn't been checked against measurements. Where 17 of our saddles' energies from the gas were set against experiments, mostly for small molecules on silicon and metals, r²SCAN+rVV10 was off by 0.38 eV on average (70% of their mean size), and too low in 16. On the same structures the error was 0.30 eV (55%) in rev-vdW-DF2, 0.28 eV (51%) in RPBE. RPBE has no dispersion term, so can put a state that dispersion binds, as it does a large adsorbed molecule, far too high. The methods' agreement is therefore also counted without it."}, {"for": ["H"], "about": "Plane-wave PAW DFT on slabs in the DFT code, with no zero-point terms. A learned potential proposed the structures, r²SCAN+rVV10 converged them, and any other method is a single point on those. This sort of step hasn't been checked against measurements. Where 17 of our saddles' energies from the gas were set against experiments, mostly for small molecules on silicon and metals, r²SCAN+rVV10 was off by 0.38 eV on average (70% of their mean size), and too low in 16. On the same structures the error was 0.30 eV (55%) in rev-vdW-DF2, 0.28 eV (51%) in RPBE. RPBE has no dispersion term, so can put a state that dispersion binds, as it does a large adsorbed molecule, far too high. The methods' agreement is therefore also counted without it. A value “on a cluster” is a hybrid's on the slab, corrected to the named method on a cluster that is cut from it, and so isn't independent of that hybrid's."}], "members": [{"member": "Cl", "r²SCAN+rVV10": 3.58, "HSE06-D3(BJ)": 3.68, "rev-vdW-DF2": 3.21, "RPBE": 3.26}, {"member": "H", "r²SCAN+rVV10": 3.64, "HSE06-D3(BJ)": 3.65, "rev-vdW-DF2": 3.24, "RPBE": 3.34, "ωB97M-V on a cluster": 4.0}, {"member": "none", "note": "Its own record lists a doubt. In one of its states a bare dimer is flat, and the methods disagree on what that costs.", "r²SCAN+rVV10": 1.74, "HSE06-D3(BJ)": 1.84, "rev-vdW-DF2": 1.44, "RPBE": 1.51}], "agreement": {"margin": 0.03, "all methods but RPBE and ωB97M-V on a cluster": {"on_each_member's_sign": {"agree": 3, "disagree": 0}, "on_each_pair's_order": {"agree": 2, "disagree": 0, "too_close_to_tell": 1}}, "all methods": {"on_each_member's_sign": {"agree": 3, "disagree": 0}, "on_each_pair's_order": {"agree": 2, "disagree": 0, "too_close_to_tell": 1}}, "HSE06-D3(BJ) against r²SCAN+rVV10": {"on_each_member's_sign": {"agree": 3, "disagree": 0}, "on_each_pair's_order": {"agree": 2, "disagree": 0, "too_close_to_tell": 1}, "mean_difference": 0.07, "mean_absolute_difference_as_percent_of_the_mean_size": 2.3, "mean_absolute_difference_in_changes_between_members_as_percent_of_their_mean_size": 4.7}, "rev-vdW-DF2 against r²SCAN+rVV10": {"on_each_member's_sign": {"agree": 3, "disagree": 0}, "on_each_pair's_order": {"agree": 2, "disagree": 0, "too_close_to_tell": 1}, "mean_difference": -0.357, "mean_absolute_difference_as_percent_of_the_mean_size": 11.9, "mean_absolute_difference_in_changes_between_members_as_percent_of_their_mean_size": 5.3}, "RPBE against r²SCAN+rVV10": {"on_each_member's_sign": {"agree": 3, "disagree": 0}, "on_each_pair's_order": {"agree": 3, "disagree": 0}, "mean_difference": -0.283, "mean_absolute_difference_as_percent_of_the_mean_size": 9.5, "mean_absolute_difference_in_changes_between_members_as_percent_of_their_mean_size": 4.7}}}, {"quantity": "the largest rise on the whole way from the reactants to the products, any desorption included, in eV", "methods_and_checks": [{"for": ["Cl", "none"], "about": "Plane-wave PAW DFT on slabs in the DFT code, with no zero-point terms. A learned potential proposed the structures, r²SCAN+rVV10 converged them, and any other method is a single point on those. This sort of step hasn't been checked against measurements. Where 17 of our saddles' energies from the gas were set against experiments, mostly for small molecules on silicon and metals, r²SCAN+rVV10 was off by 0.38 eV on average (70% of their mean size), and too low in 16. On the same structures the error was 0.30 eV (55%) in rev-vdW-DF2, 0.28 eV (51%) in RPBE. RPBE has no dispersion term, so can put a state that dispersion binds, as it does a large adsorbed molecule, far too high. The methods' agreement is therefore also counted without it."}, {"for": ["H"], "about": "Plane-wave PAW DFT on slabs in the DFT code, with no zero-point terms. A learned potential proposed the structures, r²SCAN+rVV10 converged them, and any other method is a single point on those. This sort of step hasn't been checked against measurements. Where 17 of our saddles' energies from the gas were set against experiments, mostly for small molecules on silicon and metals, r²SCAN+rVV10 was off by 0.38 eV on average (70% of their mean size), and too low in 16. On the same structures the error was 0.30 eV (55%) in rev-vdW-DF2, 0.28 eV (51%) in RPBE. RPBE has no dispersion term, so can put a state that dispersion binds, as it does a large adsorbed molecule, far too high. The methods' agreement is therefore also counted without it. A value “on a cluster” is a hybrid's on the slab, corrected to the named method on a cluster that is cut from it, and so isn't independent of that hybrid's."}], "members": [{"member": "Cl", "r²SCAN+rVV10": 3.58, "HSE06-D3(BJ)": 3.68, "rev-vdW-DF2": 3.21, "RPBE": 3.26}, {"member": "H", "r²SCAN+rVV10": 3.64, "HSE06-D3(BJ)": 3.65, "rev-vdW-DF2": 3.24, "RPBE": 3.34, "ωB97M-V on a cluster": 4.0}, {"member": "none", "note": "Its own record lists a doubt. In one of its states a bare dimer is flat, and the methods disagree on what that costs.", "r²SCAN+rVV10": 1.74, "HSE06-D3(BJ)": 1.84, "rev-vdW-DF2": 1.44, "RPBE": 1.51}], "agreement": {"margin": 0.03, "all methods but RPBE and ωB97M-V on a cluster": {"on_each_member's_sign": {"agree": 3, "disagree": 0}, "on_each_pair's_order": {"agree": 2, "disagree": 0, "too_close_to_tell": 1}}, "all methods": {"on_each_member's_sign": {"agree": 3, "disagree": 0}, "on_each_pair's_order": {"agree": 2, "disagree": 0, "too_close_to_tell": 1}}, "HSE06-D3(BJ) against r²SCAN+rVV10": {"on_each_member's_sign": {"agree": 3, "disagree": 0}, "on_each_pair's_order": {"agree": 2, "disagree": 0, "too_close_to_tell": 1}, "mean_difference": 0.07, "mean_absolute_difference_as_percent_of_the_mean_size": 2.3, "mean_absolute_difference_in_changes_between_members_as_percent_of_their_mean_size": 4.7}, "rev-vdW-DF2 against r²SCAN+rVV10": {"on_each_member's_sign": {"agree": 3, "disagree": 0}, "on_each_pair's_order": {"agree": 2, "disagree": 0, "too_close_to_tell": 1}, "mean_difference": -0.357, "mean_absolute_difference_as_percent_of_the_mean_size": 11.9, "mean_absolute_difference_in_changes_between_members_as_percent_of_their_mean_size": 5.3}, "RPBE against r²SCAN+rVV10": {"on_each_member's_sign": {"agree": 3, "disagree": 0}, "on_each_pair's_order": {"agree": 3, "disagree": 0}, "mean_difference": -0.283, "mean_absolute_difference_as_percent_of_the_mean_size": 9.5, "mean_absolute_difference_in_changes_between_members_as_percent_of_their_mean_size": 4.7}}}, {"quantity": "the reaction energy, in eV", "methods_and_checks": [{"for": ["Cl", "none"], "about": "Plane-wave PAW DFT on slabs in the DFT code, with no zero-point terms. A learned potential proposed the structures, r²SCAN+rVV10 converged them, and any other method is a single point on those. This sort of step hasn't been checked against measurements. Where 17 of our saddles' energies from the gas were set against experiments, mostly for small molecules on silicon and metals, r²SCAN+rVV10 was off by 0.38 eV on average (70% of their mean size), and too low in 16. On the same structures the error was 0.30 eV (55%) in rev-vdW-DF2, 0.28 eV (51%) in RPBE. RPBE has no dispersion term, so can put a state that dispersion binds, as it does a large adsorbed molecule, far too high. The methods' agreement is therefore also counted without it."}, {"for": ["H"], "about": "Plane-wave PAW DFT on slabs in the DFT code, with no zero-point terms. A learned potential proposed the structures, r²SCAN+rVV10 converged them, and any other method is a single point on those. This sort of step hasn't been checked against measurements. Where 17 of our saddles' energies from the gas were set against experiments, mostly for small molecules on silicon and metals, r²SCAN+rVV10 was off by 0.38 eV on average (70% of their mean size), and too low in 16. On the same structures the error was 0.30 eV (55%) in rev-vdW-DF2, 0.28 eV (51%) in RPBE. RPBE has no dispersion term, so can put a state that dispersion binds, as it does a large adsorbed molecule, far too high. The methods' agreement is therefore also counted without it. A value “on a cluster” is a hybrid's on the slab, corrected to the named method on a cluster that is cut from it, and so isn't independent of that hybrid's."}], "members": [{"member": "Cl", "r²SCAN+rVV10": 0.35, "HSE06-D3(BJ)": 0.34, "rev-vdW-DF2": 0.32, "RPBE": 0.29}, {"member": "H", "r²SCAN+rVV10": 0.13, "HSE06-D3(BJ)": 0.12, "rev-vdW-DF2": 0.12, "RPBE": 0.11, "ωB97M-V on a cluster": 0.16}, {"member": "none", "note": "Its own record lists a doubt. In one of its states a bare dimer is flat, and the methods disagree on what that costs.", "r²SCAN+rVV10": -0.29, "HSE06-D3(BJ)": -0.27, "rev-vdW-DF2": -0.32, "RPBE": -0.33}], "agreement": {"margin": 0.03, "all methods but RPBE and ωB97M-V on a cluster": {"on_each_member's_sign": {"agree": 3, "disagree": 0}, "on_each_pair's_order": {"agree": 3, "disagree": 0}}, "all methods": {"on_each_member's_sign": {"agree": 3, "disagree": 0}, "on_each_pair's_order": {"agree": 3, "disagree": 0}}, "HSE06-D3(BJ) against r²SCAN+rVV10": {"on_each_member's_sign": {"agree": 3, "disagree": 0}, "on_each_pair's_order": {"agree": 3, "disagree": 0}, "mean_difference": 0.0, "mean_absolute_difference_as_percent_of_the_mean_size": 5.2, "mean_absolute_difference_in_changes_between_members_as_percent_of_their_mean_size": 4.7}, "rev-vdW-DF2 against r²SCAN+rVV10": {"on_each_member's_sign": {"agree": 3, "disagree": 0}, "on_each_pair's_order": {"agree": 3, "disagree": 0}, "mean_difference": -0.0233, "mean_absolute_difference_as_percent_of_the_mean_size": 9.1, "mean_absolute_difference_in_changes_between_members_as_percent_of_their_mean_size": 3.1}, "RPBE against r²SCAN+rVV10": {"on_each_member's_sign": {"agree": 3, "disagree": 0}, "on_each_pair's_order": {"agree": 3, "disagree": 0}, "mean_difference": -0.04, "mean_absolute_difference_as_percent_of_the_mean_size": 15.6, "mean_absolute_difference_in_changes_between_members_as_percent_of_their_mean_size": 6.2}}}]}